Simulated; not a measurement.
{"material": "amorphous SiO₂/largely crystalline HfO₂ with an oxide layer of 50% Mg and 50% Rb", "family": "dipole layers between amorphous silica and largely crystalline hafnia", "design": {"dopant": "Rb", "codopant": "Mg", "share": 50}, "added_cations_1e14_per_cm2": {"Mg": 3.63, "Rb": 3.63}, "method": "Learned potentials made this structure. NEP89 quenched the two films, and PET-MAD relaxed them, and then, with every mass set to 25 u, melted the middle of the stack at 5000 K, held it at 3200 K for 4.5 ps, cooled it to 1400 K in 9 ps and then to 100 K, and relaxed it. r²SCAN at 500 eV (PAW, Γ point, dipole correction) then relaxed it for up to 12 steps, towards 0.12 eV/Å. Atoms tagged 0 stayed where the potentials put them, and those tagged 2 moved as one body. The undoped stacks' and crystalline oxides' values were calculated beforehand in the DFT code, with the same PAW files. A threshold shift is the vacuum step of a blank, which is the same stack with a layer of HfO₂, less this stack's.", "check_against_measurements": "This method missed its check: for six elements, differences between mean shifts were 0.32 V off, where 0.25 was allowed and predicting no change gives 0.44. That supports a large change's direction, and not its size. The other quantities are unchecked. No measured shift was compared for Rb.", "limits": "There is no silicon channel, gate metal or fixed charge, and the layer was put at the interface by hand. The potentials have no explicit long-range electrostatics. PET-MAD's energies favour large dipoles more than r²SCAN's do, so it probably exaggerates differences between layers. The slab's free faces can set its gap. The melt's height is fixed by an assumed volume for each oxide, which the added thickness mostly repeats.", "note": "This is one small glass. Its step scatters from glass to glass by 0.6 to 1.2 V, depending on the layer, so only the mean of many is a prediction. A state's shares are as the DFT code divides it among the atoms, and another division would give other shares.", "zero_of_the_shifts": "The blank only adds HfO₂ to HfO₂, which should shift nothing, yet its vacuum step lies 0.26 ± 0.05 V from that of the stack with no layer, for an unknown cause. So the zero of these shifts is unsure by about that much, and those from the blank were mostly more negative than the measured ones.", "threshold_shift_of_all_cells_V": {"mean": -1.329, "standard_error": 0.092, "cells": 126, "mean_from_the_stack_with_no_layer": -1.071}, "r2SCAN": {"vacuum_step_hafnia_less_silica_eV": -2.169, "slab_gap_eV": 1.763, "highest_filled_state_shares": {"O": 0.94, "Si": 0.04, "Hf": 0.0, "Mg": 0.0, "Rb": 0.01}, "lowest_empty_state_shares": {"O": 0.4, "Si": 0.0, "Hf": 0.6, "Mg": 0.0, "Rb": 0.0}, "threshold_shift_V": -0.216, "largest_force_left_eV_per_angstrom": 0.096, "dopants": {"Mg": {"effective_coordination_number": 4.13, "oxygen_bond_angstrom": 2.006, "share_of_its_oxygens_on_Si": 0.27, "share_of_its_oxygens_on_Hf": 0.8}, "Rb": {"effective_coordination_number": 7.38, "oxygen_bond_angstrom": 3.035, "share_of_its_oxygens_on_Si": 0.86, "share_of_its_oxygens_on_Hf": 0.24}}, "Si_O_Si_bridges": 43, "oxygens_on_one_Si": 10, "O_O_bonds": 0}, "structure_from_the_learned_potentials": {"cell_angstrom": [10.5, 10.5, 29.0], "elements": "O Si Si Si O O O Si O O O Si Si O Si O Si Si Si O Si O O Si O O O Si Si O O O O O Si O O Si O O Si O O O O Si O O Si O O O O Si O Si O O O Si Si O O Si O O O O O O O O Hf O O Hf O O O O Hf O O Hf Hf O Hf O O O Hf O Hf O O O O O Hf O Hf O O O Hf O O Hf O O Hf Hf O O Hf O O O O Hf Hf O O O O Hf O Hf O O Hf O O O Hf O O O Hf O Hf O O Hf Mg Rb Rb O Mg O O O Mg O O Rb Rb Mg", "tags": "11100011111001000110111001011001110001011000001100101011000001110010000121212211121221122211111221212111221211112122221122111122221211222222112111111111111111", "positions_angstrom": [[3.983, 3.188, 12.881], [4.168, 4.408, 11.71], [6.464, 7.333, 9.354], [1.159, 3.825, 6.115], [6.919, 7.622, 6.13], [6.469, 1.469, 6.352], [10.193, 4.152, 10.069], [9.179, 3.461, 11.166], [1.555, 2.999, 14.031], [10.364, 0.881, 14.211], [4.035, 9.824, 11.715], [8.874, 3.632, 6.44], [10.361, 4.846, 8.616], [3.315, 1.272, 14.79], [3.841, 4.795, 5.919], [1.033, 4.197, 7.702], [7.846, 0.888, 7.029], [8.06, 0.9, 10.157], [2.487, 10.233, 11.955], [4.77, 3.497, 5.52], [3.789, 0.701, 16.278], [9.675, 0.561, 10.323], [9.626, 8.964, 13.231], [8.081, 8.376, 7.014], [1.217, 0.791, 8.352], [7.826, 1.587, 15.815], [1.856, 8.238, 7.532], [5.686, 9.558, 11.434], [0.492, 10.449, 9.557], [8.982, 2.022, 6.734], [10.392, 9.069, 8.984], [8.413, 4.648, 11.92], [5.617, 8.329, 10.326], [6.193, 9.179, 12.873], [2.26, 1.358, 7.249], [3.602, 4.779, 7.518], [3.718, 9.927, 8.742], [10.499, 2.491, 13.825], [2.317, 4.683, 5.326], [8.06, 2.474, 10.567], [2.881, 2.184, 13.504], [7.567, 8.204, 8.574], [1.594, 2.268, 6.1], [10.159, 4.002, 5.489], [4.715, 6.122, 5.597], [6.066, 3.047, 6.403], [3.133, 5.549, 12.063], [6.806, 0.167, 10.899], [0.318, 7.854, 8.008], [0.245, 6.421, 8.781], [1.549, 9.946, 10.688], [8.157, 9.908, 6.473], [1.754, 9.509, 13.287], [4.162, 3.597, 8.46], [10.122, 2.74, 12.271], [7.119, 5.656, 11.895], [7.372, 3.883, 5.878], [3.384, 2.216, 8.061], [7.768, 0.681, 8.615], [3.17, 9.232, 7.366], [5.41, 7.195, 6.607], [4.07, 3.94, 10.076], [7.145, 6.265, 10.353], [0.265, 9.73, 14.028], [5.585, 6.609, 8.122], [2.811, 0.039, 6.472], [2.379, 1.3, 12.266], [9.612, 7.793, 6.887], [8.996, 4.578, 7.763], [4.389, 8.449, 6.675], [5.712, 3.369, 7.975], [5.727, 4.83, 11.997], [4.284, 0.051, 23.245], [2.6, 0.576, 17.455], [5.756, 0.052, 21.86], [3.114, 0.193, 19.459], [2.991, 8.809, 23.617], [8.276, 7.05, 21.666], [4.336, 2.002, 19.538], [7.342, 8.84, 20.108], [8.731, 10.401, 16.207], [8.279, 3.551, 21.667], [9.92, 0.281, 17.75], [4.284, 3.552, 23.248], [6.868, 5.304, 22.152], [9.877, 6.494, 17.009], [0.46, 5.279, 18.207], [5.751, 7.053, 21.858], [0.185, 1.801, 23.668], [0.184, 8.803, 23.67], [5.917, 1.47, 18.4], [7.417, 6.636, 13.11], [8.399, 3.469, 19.565], [1.668, 3.607, 17.979], [4.209, 4.874, 18.642], [3.03, 0.053, 21.659], [5.432, 8.8, 23.673], [9.588, 3.579, 17.734], [9.536, 3.551, 23.248], [1.761, 6.915, 17.948], [1.617, 5.306, 22.146], [9.606, 5.33, 19.661], [7.338, 10.365, 17.868], [1.812, 1.75, 19.952], [1.621, 1.804, 22.145], [0.5, 7.055, 21.855], [7.324, 7.256, 17.976], [6.871, 1.802, 22.153], [2.259, 8.864, 19.885], [7.104, 1.716, 20.048], [5.719, 8.657, 17.492], [8.458, 7.158, 19.618], [5.756, 3.553, 21.861], [1.89, 5.301, 20.019], [1.62, 8.804, 22.143], [0.505, 0.054, 21.854], [0.182, 5.303, 23.671], [5.429, 5.303, 23.674], [7.183, 5.12, 16.27], [2.993, 3.528, 19.511], [9.534, 7.052, 23.248], [8.282, 0.046, 21.667], [7.025, 5.355, 19.887], [4.916, 10.141, 18.782], [5.237, 6.914, 16.579], [8.688, 10.423, 19.512], [3.028, 3.554, 21.664], [9.538, 0.05, 23.247], [8.242, 5.304, 23.621], [8.245, 1.804, 23.622], [8.265, 3.458, 16.247], [2.988, 5.308, 23.617], [6.939, 3.33, 18.057], [9.554, 1.833, 19.735], [6.869, 8.802, 22.151], [3.024, 7.062, 21.662], [0.503, 3.554, 21.855], [2.992, 1.805, 23.616], [4.281, 7.054, 23.246], [5.432, 1.802, 23.674], [3.04, 7.022, 19.488], [0.142, 9.301, 15.618], [8.242, 8.802, 23.624], [5.989, 5.609, 18.011], [8.114, 6.858, 16.19], [0.308, 6.117, 12.748], [3.074, 7.2, 9.923], [4.874, 7.454, 18.97], [7.782, 8.466, 13.564], [9.758, 8.617, 19.153], [7.734, 8.726, 15.643], [4.559, 9.76, 16.175], [0.365, 8.292, 17.398], [4.808, 1.877, 16.77], [9.62, 3.457, 14.768], [3.6, 4.424, 15.715], [4.272, 7.744, 14.063], [0.499, 1.91, 18.33]]}, "structure_after_r2SCAN": {"cell_angstrom": [10.5, 10.5, 29.0], "elements": "O Si Si Si O O O Si O O O Si Si O Si O Si Si Si O Si O O Si O O O Si Si O O O O O Si O O Si O O Si O O O O Si O O Si O O O O Si O Si O O O Si Si O O Si O O O O O O O O Hf O O Hf O O O O Hf O O Hf Hf O Hf O O O Hf O Hf O O O O O Hf O Hf O O O Hf O O Hf O O Hf Hf O O Hf O O O O Hf Hf O O O O Hf O Hf O O Hf O O O Hf O O O Hf O Hf O O Hf Mg Rb Rb O Mg O O O Mg O O Rb Rb Mg", "tags": "11100011111001000110111001011001110001011000001100101011000001110010000121212211121221122211111221212111221211112122221122111122221211222222112111111111111111", "positions_angstrom": [[4.365, 3.266, 12.66], [4.349, 4.578, 11.624], [6.557, 7.226, 9.316], [1.159, 3.825, 6.115], [6.919, 7.622, 6.13], [6.469, 1.469, 6.352], [10.205, 4.179, 10.065], [9.231, 3.413, 11.138], [1.942, 3.032, 13.7], [10.699, 1.036, 14.112], [4.2, 9.761, 11.533], [8.874, 3.632, 6.44], [10.361, 4.846, 8.616], [3.73, 1.312, 14.413], [3.841, 4.795, 5.919], [1.033, 4.197, 7.702], [7.846, 0.888, 7.029], [8.129, 0.864, 10.137], [2.713, 10.303, 11.697], [4.77, 3.497, 5.52], [4.318, 0.849, 15.876], [9.731, 0.558, 10.303], [9.848, 9.258, 13.017], [8.081, 8.376, 7.014], [1.217, 0.791, 8.352], [8.255, 1.887, 15.516], [1.856, 8.238, 7.532], [5.82, 9.449, 11.394], [0.524, 10.438, 9.528], [8.982, 2.022, 6.734], [10.392, 9.069, 8.984], [8.452, 4.535, 11.97], [5.767, 8.13, 10.407], [6.247, 9.137, 12.875], [2.26, 1.358, 7.249], [3.602, 4.779, 7.518], [3.718, 9.927, 8.742], [10.879, 2.612, 13.579], [2.317, 4.683, 5.326], [8.096, 2.431, 10.567], [3.254, 2.23, 13.171], [7.567, 8.204, 8.574], [1.594, 2.268, 6.1], [10.159, 4.002, 5.489], [4.715, 6.122, 5.597], [6.066, 3.047, 6.403], [3.23, 5.61, 12.046], [6.956, 0.042, 10.897], [0.318, 7.854, 8.008], [0.245, 6.421, 8.781], [1.597, 9.928, 10.627], [8.157, 9.908, 6.473], [2.051, 9.675, 13.104], [4.162, 3.597, 8.46], [10.308, 2.661, 12.083], [7.356, 5.741, 11.774], [7.372, 3.883, 5.878], [3.384, 2.216, 8.061], [7.768, 0.681, 8.615], [3.17, 9.232, 7.366], [5.41, 7.195, 6.607], [4.185, 4.058, 10.039], [7.386, 6.122, 10.163], [0.579, 9.884, 13.784], [5.585, 6.609, 8.122], [2.811, 0.039, 6.472], [2.747, 1.393, 11.898], [9.612, 7.793, 6.887], [8.996, 4.578, 7.763], [4.389, 8.449, 6.675], [5.712, 3.369, 7.975], [5.839, 5.188, 11.987], [5.036, 0.316, 22.788], [3.154, 0.767, 17.072], [6.508, 0.318, 21.404], [3.816, 0.433, 19.027], [3.743, 9.074, 23.161], [9.028, 7.316, 21.209], [5.031, 2.267, 19.055], [8.072, 9.109, 19.673], [9.228, 10.7, 15.817], [9.032, 3.817, 21.21], [10.466, 0.674, 17.276], [5.036, 3.817, 22.791], [7.62, 5.57, 21.695], [10.51, 6.744, 16.649], [1.136, 5.514, 17.78], [6.503, 7.318, 21.401], [0.937, 2.066, 23.212], [0.936, 9.068, 23.214], [6.582, 1.733, 17.89], [7.917, 6.848, 12.77], [9.083, 3.747, 19.124], [2.335, 3.841, 17.526], [4.859, 5.156, 18.221], [3.783, 0.318, 21.203], [6.184, 9.066, 23.216], [10.198, 3.882, 17.314], [10.288, 3.817, 22.792], [2.458, 7.144, 17.483], [2.37, 5.571, 21.689], [10.326, 5.608, 19.258], [7.955, 10.619, 17.478], [2.521, 2.008, 19.516], [2.373, 2.069, 21.688], [1.252, 7.32, 21.398], [7.987, 7.512, 17.554], [7.623, 2.067, 21.696], [2.972, 9.101, 19.44], [7.812, 1.947, 19.56], [6.373, 8.901, 16.956], [9.166, 7.441, 19.152], [6.508, 3.818, 21.404], [2.58, 5.55, 19.568], [2.372, 9.07, 21.687], [1.257, 0.319, 21.398], [0.934, 5.568, 23.214], [6.181, 5.568, 23.217], [7.793, 5.432, 15.84], [3.674, 3.776, 19.057], [10.286, 7.318, 22.791], [9.034, 0.311, 21.211], [7.748, 5.623, 19.462], [5.574, 10.402, 18.29], [5.832, 7.143, 16.148], [9.353, 10.742, 19.07], [3.781, 3.82, 21.207], [10.291, 0.315, 22.79], [8.994, 5.57, 23.165], [8.997, 2.07, 23.166], [8.794, 3.749, 15.888], [3.741, 5.573, 23.16], [7.528, 3.638, 17.662], [10.275, 2.138, 19.331], [7.621, 9.068, 21.694], [3.776, 7.327, 21.205], [1.255, 3.82, 21.399], [3.744, 2.07, 23.16], [5.033, 7.319, 22.789], [6.184, 2.067, 23.217], [3.748, 7.252, 19.021], [0.531, 9.38, 15.33], [8.994, 9.067, 23.167], [6.633, 5.906, 17.603], [8.783, 7.145, 15.785], [0.38, 6.379, 12.197], [3.188, 7.213, 9.805], [5.582, 7.695, 18.54], [8.003, 8.685, 13.327], [10.448, 8.928, 18.685], [8.098, 9.008, 15.375], [5.059, 9.91, 15.751], [1.026, 8.492, 17.023], [5.361, 2.034, 16.295], [10.139, 3.729, 14.446], [4.352, 4.573, 15.233], [4.21, 7.833, 13.958], [1.188, 2.152, 17.884]]}, "run_times": ["melt and quench of 2 cells with the learned potential PET-MAD, 64 runs (158 atoms): 4,064 to 5,571 s each on 4 vCPUs (AMD EPYC).", "r²SCAN relaxation, 126 runs (158 atoms): 115 to 1,168 s each on 16 vCPUs (AMD EPYC, Intel Xeon).", "HSE06 single point, 4 runs (158 atoms): 514 to 966 s each on 16 vCPUs (AMD EPYC, Intel Xeon)."]}